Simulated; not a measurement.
{"material": "amorphous La₀.₆Dy₀.₄O₁.₅ on 4H-SiC", "family": "amorphous insulators on GaN and silicon carbide", "design": {"channel": "4H-SiC", "host": "La", "guest": "Dy", "share": 0.4, "nitrogen": 0}, "what": "one cell of amorphous La₀.₆Dy₀.₄O₁.₅", "formula": "Dy15La23O57", "method": "Quenched from the melt with the learned potential PET-MAD, which also gave the vibrations, and relaxed with its cell in r²SCAN (our DFT code). The gap with vibrations is from one snapshot, so its difference from the gap at rest is noisy. A gap is at Γ. It passes over one filled level for every 20 anions, and up to as many empty ones that are spread over fewer than ten atoms. The optical permittivity is from r²SCAN in VASP.", "check_against_measurements": {"summary": "Barriers for holes were compared with 18 photoemission values from three groups, mostly of simple oxides on GaN. A change of insulator within one group's values was 0.63 eV off, against 1.03 eV for predicting no change, but among the metal oxides alone it was hardly better than predicting no change. Barriers for electrons failed the same check (1.6 eV off, no better than no change), and oxynitrides, the interface's own dipole and the other properties are unchecked.", "properties": {"barrier for holes": {"bar": "missed, with an error in a change of 0.63 eV, where 0.5 was allowed and predicting no change gives 1.03", "least_change_taken_as_resolved": "0.65 eV"}}, "failed": {"barrier for electrons": "an error in a change of 1.63 eV, against a bar of 0.50 and 1.60 for predicting no change"}}, "known_limit": "Against 12 measured cases on GaN and SiC, ten of this method's conduction edges were within about 0.8 eV, as often high as low. MgO's was about 3 eV too low, and that of an oxide of Al and Ti 1.5 eV too high. So a change in the barrier for electrons between insulators was no better than predicting none. Where our DFT code holds a lanthanide's 4f shell in the core, it uses pslibrary's PAW files with an added f projector. That projector was set by agreement with VASP, so a repeat in VASP isn't wholly independent.", "caveats": ["The learned potential treated Dy as Y. DFT has Dy with its 4f shell in the core, so the edges leave out any 4f levels.", "By our own rule, a cell is partly crystallised if its cations' strongest Bragg peak is over half a perfect crystal's. Glassy ones have 0.15 to 0.4 of it, and some lie between.", "The hybrid's gaps of these glasses can miss those of real films by about 2 eV either way. Silica's is 9.9 eV against a measured 8.9 (Afanas'ev and Stesmans, 2000), and MgO's barriers on GaN are 2.3 eV for holes and 0.1 for electrons, against a measured 1.2 and 2.8 (Supardan and colleagues, 2019)."], "quench_ps": 13.8, "partly_crystallised": false, "density_g_cm3": 6.864, "optical_permittivity_zz": 4.124, "gap_ev": {"r2scan": 3.873, "hse06": 4.862, "dielectric_dependent_pbe0": 5.534, "dielectric_dependent_pbe0_with_vibrations": 5.28}, "cations": {"Dy": {"anions_around": 5.933, "median_bond_angstrom": 2.276}, "La": {"anions_around": 6.478, "median_bond_angstrom": 2.462}}, "largest_force_left_ev_angstrom": 0.213, "structure_from_learned_potential": {"lattice_angstrom": [[11.759, 0.0, 0.0], [0.0, 11.759, 0.0], [0.0, 0.0, 11.759]], "sites_fractional": [["Dy", 0.7129, 0.6611, 0.3862], ["O", 0.4913, 0.6302, 0.3445], ["Dy", 0.3973, 0.5052, 0.9612], ["Dy", 0.8864, 0.0807, 0.7785], ["O", 0.8286, 0.8997, 0.7672], ["Dy", 0.4092, 0.4972, 0.4433], ["Dy", 0.9017, 0.3498, 0.8171], ["O", 0.3873, 0.7737, 0.5924], ["O", 0.8551, 0.4796, 0.9653], ["La", 0.6684, 0.518, 0.9042], ["O", 0.3289, 0.3901, 0.0975], ["O", 0.3377, 0.6679, 0.0543], ["O", 0.8045, 0.199, 0.9008], ["La", 0.1904, 0.152, 0.2816], ["O", 0.4876, 0.2109, 0.6591], ["La", 0.5241, 0.1599, 0.8588], ["O", 0.4104, 0.9819, 0.8648], ["Dy", 0.7351, 0.9554, 0.275], ["O", 0.2572, 0.4443, 0.8597], ["O", 0.9487, 0.4071, 0.406], ["O", 0.2189, 0.2593, 0.64], ["La", 0.2089, 0.6725, 0.5854], ["O", 0.084, 0.2515, 0.1528], ["La", 0.8493, 0.6015, 0.6384], ["La", 0.2108, 0.783, 0.1889], ["La", 0.5019, 0.1513, 0.4373], ["O", 0.0292, 0.7408, 0.6089], ["La", 0.6826, 0.8441, 0.887], ["O", 0.9696, 0.7151, 0.9091], ["O", 0.6867, 0.6989, 0.0225], ["O", 0.2236, 0.496, 0.4897], ["La", 0.0385, 0.8463, 0.7762], ["O", 0.7082, 0.6619, 0.7606], ["O", 0.5526, 0.9749, 0.5116], ["Dy", 0.3536, 0.3425, 0.7321], ["O", 0.0349, 0.5366, 0.1333], ["O", 0.0811, 0.1809, 0.4523], ["O", 0.5696, 0.8673, 0.7271], ["La", 0.4699, 0.8285, 0.4072], ["La", 0.76, 0.3832, 0.3405], ["O", 0.8397, 0.0144, 0.1361], ["O", 0.547, 0.5025, 0.0813], ["Dy", 0.2113, 0.2871, 0.0063], ["O", 0.7914, 0.2929, 0.1682], ["O", 0.6442, 0.7987, 0.2746], ["Dy", 0.1712, 0.0873, 0.5913], ["O", 0.5114, 0.3598, 0.3872], ["O", 0.7079, 0.245, 0.4681], ["La", 0.6281, 0.3591, 0.616], ["O", 0.4, 0.8566, 0.2181], ["O", 0.6209, 0.0028, 0.9924], ["O", 0.6037, 0.0754, 0.258], ["Dy", 0.5406, 0.6773, 0.6737], ["O", 0.3275, 0.0367, 0.5038], ["O", 0.3898, 0.1718, 0.2688], ["O", 0.6369, 0.752, 0.5272], ["O", 0.4815, 0.6488, 0.8566], ["La", 0.4483, 0.0365, 0.1272], ["O", 0.8862, 0.6981, 0.4381], ["La", 0.3358, 0.7825, 0.8881], ["O", 0.1277, 0.9673, 0.2643], ["O", 0.754, 0.0919, 0.6483], ["O", 0.9538, 0.2327, 0.6777], ["O", 0.5448, 0.2094, 0.0499], ["La", 0.0873, 0.5527, 0.8899], ["La", 0.4894, 0.3373, 0.1831], ["O", 0.7174, 0.5102, 0.5032], ["Dy", 0.2351, 0.0422, 0.8943], ["La", 0.0105, 0.5778, 0.3268], ["O", 0.0049, 0.9929, 0.603], ["Dy", 0.7285, 0.1488, 0.0655], ["O", 0.0382, 0.0281, 0.8882], ["Dy", 0.7087, 0.9183, 0.6008], ["Dy", 0.4125, 0.9551, 0.659], ["O", 0.2283, 0.9526, 0.7227], ["O", 0.9973, 0.7892, 0.1824], ["La", 0.879, 0.1455, 0.5057], ["O", 0.4641, 0.4984, 0.6166], ["O", 0.812, 0.5619, 0.2531], ["O", 0.1944, 0.6945, 0.7871], ["O", 0.0015, 0.4886, 0.7148], ["O", 0.8213, 0.9588, 0.4372], ["O", 0.1986, 0.8756, 0.0027], ["La", 0.0795, 0.3639, 0.5592], ["O", 0.5127, 0.3824, 0.8451], ["O", 0.7586, 0.433, 0.7361], ["O", 0.2529, 0.1069, 0.0716], ["La", 0.0253, 0.9755, 0.0916], ["La", 0.005, 0.8593, 0.4405], ["Dy", 0.9516, 0.3709, 0.0998], ["O", 0.0469, 0.3517, 0.9383], ["La", 0.5271, 0.6886, 0.146], ["O", 0.1566, 0.7263, 0.386], ["O", 0.3236, 0.2081, 0.8652], ["La", 0.8784, 0.6661, 0.0793]]}, "structure_after_r2scan": {"lattice_angstrom": [[11.328, -0.226, 0.589], [-0.226, 11.908, -0.103], [0.589, -0.103, 11.774]], "sites_fractional": [["Dy", 0.6989, 0.6397, 0.3598], ["O", 0.5151, 0.5841, 0.3017], ["Dy", 0.3913, 0.5102, 0.9658], ["Dy", 0.8972, 0.0779, 0.8113], ["O", 0.8635, 0.9058, 0.8766], ["Dy", 0.42, 0.4928, 0.4447], ["Dy", 0.8948, 0.3601, 0.8174], ["O", 0.367, 0.6706, 0.5329], ["O", 0.862, 0.5223, 0.947], ["La", 0.6719, 0.555, 0.8783], ["O", 0.3044, 0.4118, 0.1271], ["O", 0.332, 0.6742, 0.0373], ["O", 0.7819, 0.2106, 0.9076], ["La", 0.1696, 0.1449, 0.2791], ["O", 0.489, 0.1965, 0.6685], ["La", 0.5547, 0.1951, 0.8723], ["O", 0.4517, 0.0212, 0.8577], ["Dy", 0.7568, 0.9412, 0.2748], ["O", 0.2447, 0.4456, 0.8768], ["O", 0.9713, 0.4524, 0.4425], ["O", 0.2215, 0.2409, 0.65], ["La", 0.1747, 0.6267, 0.5835], ["O", 0.0383, 0.3353, 0.2], ["La", 0.8622, 0.5877, 0.5954], ["La", 0.2082, 0.7813, 0.1613], ["La", 0.5112, 0.1443, 0.4133], ["O", 0.024, 0.7445, 0.6004], ["La", 0.6685, 0.8749, 0.8662], ["O", 0.0456, 0.7741, 0.9809], ["O", 0.6898, 0.7199, 0.9902], ["O", 0.2317, 0.4573, 0.4459], ["La", 0.0483, 0.8521, 0.7792], ["O", 0.7085, 0.6965, 0.7006], ["O", 0.5778, 0.9684, 0.4999], ["Dy", 0.3458, 0.3361, 0.7468], ["O", 0.0493, 0.5627, 0.1061], ["O", 0.0715, 0.1584, 0.4683], ["O", 0.5046, 0.8358, 0.7059], ["La", 0.4358, 0.8327, 0.4251], ["La", 0.8022, 0.371, 0.3539], ["O", 0.8599, 0.0559, 0.157], ["O", 0.552, 0.5099, 0.0549], ["Dy", 0.1794, 0.3106, 0.026], ["O", 0.7439, 0.3156, 0.1736], ["O", 0.6806, 0.7759, 0.2372], ["Dy", 0.1796, 0.0716, 0.5995], ["O", 0.5181, 0.3429, 0.3854], ["O", 0.7254, 0.2348, 0.4817], ["La", 0.6212, 0.3578, 0.619], ["O", 0.4012, 0.8409, 0.2277], ["O", 0.6251, 0.9953, 0.0177], ["O", 0.6117, 0.0614, 0.2529], ["Dy", 0.517, 0.655, 0.6539], ["O", 0.3424, 0.0088, 0.5058], ["O", 0.3722, 0.1561, 0.2729], ["O", 0.5897, 0.7368, 0.4902], ["O", 0.4794, 0.6395, 0.8419], ["La", 0.445, 0.0227, 0.1279], ["O", 0.8304, 0.725, 0.4621], ["La", 0.3477, 0.7953, 0.8629], ["O", 0.1327, 0.9563, 0.2621], ["O", 0.7405, 0.0058, 0.7017], ["O", 0.9335, 0.2316, 0.6889], ["O", 0.5353, 0.209, 0.0669], ["La", 0.0885, 0.5683, 0.9012], ["La", 0.5017, 0.361, 0.1843], ["O", 0.7061, 0.4987, 0.4863], ["Dy", 0.2554, 0.063, 0.9041], ["La", 0.1241, 0.4988, 0.2798], ["O", 0.0026, 0.9972, 0.6516], ["Dy", 0.7216, 0.1486, 0.0917], ["O", 0.0612, 0.0426, 0.8873], ["Dy", 0.7082, 0.8551, 0.5697], ["Dy", 0.4516, 0.0057, 0.6655], ["O", 0.2541, 0.9631, 0.7366], ["O", 0.9249, 0.8354, 0.2181], ["La", 0.8604, 0.1102, 0.5456], ["O", 0.4494, 0.4683, 0.623], ["O", 0.818, 0.5441, 0.2306], ["O", 0.1988, 0.699, 0.7706], ["O", 0.031, 0.4869, 0.7045], ["O", 0.834, 0.9522, 0.4371], ["O", 0.2762, 0.9182, 0.019], ["La", 0.083, 0.3402, 0.5614], ["O", 0.5193, 0.3891, 0.8334], ["O", 0.7655, 0.4444, 0.7231], ["O", 0.1734, 0.1335, 0.0803], ["La", 0.023, 0.9709, 0.0788], ["La", 0.0031, 0.8323, 0.4065], ["Dy", 0.9056, 0.4181, 0.098], ["O", 0.019, 0.3551, 0.9488], ["La", 0.529, 0.696, 0.139], ["O", 0.1463, 0.6937, 0.3446], ["O", 0.3248, 0.2332, 0.9002], ["La", 0.8666, 0.6982, 0.0919]]}, "run_times": ["r²SCAN and HSE06 on the channel's crystal in our DFT code (8 atoms): 8 s on 16 vCPUs (Intel Xeon).", "melt, quench and vibrations of the glass with PET-MAD, 6 runs (95 atoms): 2,248 to 2,286 s each on 4 vCPUs (AMD EPYC).", "r²SCAN relaxation of the glass in our DFT code, 6 runs (95 atoms): 242 to 998 s each on 16 vCPUs (AMD EPYC, Intel Xeon).", "levels of the glass in our DFT code, once with HSE06 and twice with dielectric-dependent PBE0, 6 runs (95 atoms): 350 to 431 s each on 16 vCPUs (AMD EPYC, Intel Xeon).", "melt and quench of the insulator on the channel with PET-MAD, 10 runs (265 atoms): 648 to 1,940 s each on 16 vCPUs (AMD EPYC, Intel Xeon).", "r²SCAN relaxation of the stack in our DFT code, 10 runs (361 atoms): 210 to 653 s each on 16 vCPUs (AMD EPYC, Intel Xeon)."]}